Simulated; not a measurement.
{"formula": "Ni2MnSe4", "space_group": "C2/m", "property": "band gap", "method": {"name": "HSE06, without phonons or spin–orbit coupling", "program": "dft", "known_error": "In our tests HSE06 left no gap in two magnets that are measured to have one of about 1 eV or more."}, "notes": ["The calculation keeps the crystal's symmetry, so it could miss a gap that needs orbitals or charges to order, or atoms to pair.", "The remaining notes are on the crystal's structure and ground state.", "Without a U, r²SCAN can turn an insulating sulfide or selenide with moments into a metal, as r²SCAN did GaV₄S₈ in our tests, though most such metals had no gap in HSE06 either.", "r²SCAN can give a metal moments that are too large, or that the real one lacks, and can choose the wrong order."], "caution": "The crystal's structure or ground state is in some doubt; see the notes after the results.", "values": {"band_gap_eV": 0.0}, "structure": {"cell": {"a": 12.872, "b": 3.608, "c": 6.269, "beta": 118.52}, "sites": [["Ni", "4i", 0.258, 0, 0.2767], ["Mn", "2a", 0, 0, 0], ["Se", "4i", 0.129, 0, 0.462], ["Se", "4i", 0.3624, 0, 0.0269]], "relaxed_in": "r²SCAN", "starting_structure": "a calculated one from the Alexandria database"}, "ground_state": {"method": "r²SCAN", "program": "dft", "energy_above_hull_meV_per_atom": 57, "band_gap_eV": 0.0, "magnetic_order": "antiferromagnetic", "kind_of_order_is_decided_in_this_method": false}, "notes_on_the_results": {"notes": ["The remaining notes are on the crystal's structure and ground state.", "The magnetic order is undecided, since the lowest states are too close to rank with confidence."]}, "run_times": {"this_property": ["HSE06 single point with band energies, 2 runs (14 atoms, 64 k-points, bands at 8 k-points, spin-polarised): 94 s to 1.9 min each on 16 vCPUs (AMD EPYC).", "PBEsol+U single point, 6 runs (14 atoms, 15 k-points, spin-polarised): 8 to 14 s each on 4 vCPUs (AMD EPYC), summing to 63 s.", "PBEsol+U search for the lowest filling of the orbitals (14 atoms, 15 k-points, spin-polarised, light settings): 20 s on 4 vCPUs (AMD EPYC).", "Together these used 61 vCPU-minutes."]}}